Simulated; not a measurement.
{"material": "Pb(111) on V₂C(110) (ζ-Fe₂N structure)", "family": "metal films on conducting carbides and nitrides", "design": {"metal": "Pb(111)", "substrate": "V2C(110)"}, "interface": "Pb(111) on V₂C(110) (ζ-Fe₂N structure)", "metal_structure": "fcc", "model": "A clean film on a clean face, at 0 K. It is strained to a common cell with at least six of its atoms to a layer, and never to a smaller one or a multiple of that, even where the two lattices match, so it usually meets the face at many different sites. The work of adhesion is the work to part them, or twice the metal's surface energy if that is less. The contact angle follows from it by the Young–Dupré equation.", "method": "r²SCAN+rVV10 with PAW at 450 eV, in the DFT code. The learned potential PET-MAD searched for the face's reconstruction and the film's placing, and DFT relaxed the lowest that it found, with the ceramic's lower half held and the film's outer layers rigid. There is no dipole correction. Each material's crystal and surface energy, and an insulator's band edges, were calculated once beforehand, and aren't among this design's timed runs.", "check_against_measurements": {"summary": "The work of adhesion was compared with published wetting, mostly read at second hand (Samsonov 1980, Xiao 1996, Nicholas 1998, Frage 2002, and others). Nearly all is of liquid drops, whose works were divided by 0.78, the median ratio of the liquids' measured tensions to the calculated surface energies. Only six pairs on these crystals were scored, too few for a verdict. Changes between Ag, Cu, Co and Ni on TiN were 0.89 J/m² off, against 1.68 for predicting none. The one change of substrate was 2.7 J/m² off, against a single doubtful angle for Co on ZrN, so the least change is supported only for a change of metal. On TiN and TiC, Ag, Cu, Co and Sn came out 0.5 to 1.2 J/m² too high. Pairs that reacted in the laboratory or were disputed were left out, though some are allowed here, such as Co on TiC. The angle was not scored, and the height is unchecked. Those six are all on the rock salt structure. Two that were found later, Cu on Mo₂C and Ag on Ti₂SnC, were missed by 0.1 and 0.2 J/m². The second was calculated to wet fully, so its value is just twice silver's surface energy. The other structures are unchecked, as are films of Sb, Bi and compounds.", "properties": {"work of adhesion": {"bar": "missed, with an error in a change of 1.30 J/m² where at most 0.45 was allowed, on 4 independent changes where 8 were needed", "least_change_taken_as_resolved": "1.5 J/m²"}}}, "caution": "Some of these results are doubtful; see the notes after them.", "work_of_adhesion_J_per_m2": 0.93, "work_to_part_J_per_m2": 2.2, "work_to_part_before_sides_relax_J_per_m2": 2.91, "work_to_part_by_PET_MAD_J_per_m2": 1.79, "given_back_as_sides_relax_J_per_m2": {"film": 0.48, "ceramic": 0.23}, "contact_angle_degrees": 0, "metal_surface_energy_J_per_m2": 0.47, "ceramic_surface_energy_mean_of_both_faces_J_per_m2": 3.64, "first_layer_above_highest_ceramic_atom_angstrom": 1.89, "first_layer_to_nearest_ceramic_atom": {"Pb–V": {"least_angstrom": 2.75, "mean_angstrom": 2.84, "film_atoms": 11, "film_atoms_near_the_least": 11, "near_means_within_angstrom": 0.35}, "Pb–C": {"least_angstrom": 2.54, "mean_angstrom": 3.22, "film_atoms": 11, "film_atoms_near_the_least": 3, "near_means_within_angstrom": 0.35}}, "in_the_top_angstrom_of_a_cell_of_the_bare_face": "4 V and 2 C", "area_angstrom2": 109.2, "film_principal_strains": [-0.0164, -0.0506], "angle_as_laid_between_film_shortest_in_plane_bond_and_face_shortest_repeat_degrees": 22.6, "k_mesh": [3, 2, 1], "crystals": ["V₂C is indexed in Pbcn, with a = 4.503 Å, b = 5.727 Å, c = 4.994 Å, as DFT relaxed it. It started from the Crystallography Open Database's entry 1533881, which PET-MAD relaxed first."], "structure_relaxed_by_PET_MAD": {"cell_angstrom": [[-7.286, 4.994, 0.0], [-7.286, -9.988, 0.0], [0.0, 0.0, 31.874]], "elements": ["V", "V", "V", "V", "V", "V", "V", "V", "V", "V", "V", "V", "C", "C", "C", "C", "C", "C", "C", "C", "C", "C", "C", "C", "V", "V", "V", "V", "V", "V", "V", "V", "V", "V", "V", "V", "V", "V", "V", "V", "V", "V", "V", "V", "V", "V", "V", "V", "C", "C", "C", "C", "C", "C", "C", "C", "C", "C", "C", "C", "V", "V", "V", "V", "V", "V", "V", "V", "V", "V", "V", "V", "V", "V", "V", "V", "V", "V", "V", "V", "V", "V", "V", "V", "C", "C", "C", "C", "C", "C", "C", "C", "C", "C", "C", "C", "V", "V", "V", "V", "V", "V", "V", "V", "V", "V", "V", "V", "Pb", "Pb", "Pb", "Pb", "Pb", "Pb", "Pb", "Pb", "Pb", "Pb", "Pb", "Pb", "Pb", "Pb", "Pb", "Pb", "Pb", "Pb", "Pb", "Pb", "Pb", "Pb", "Pb", "Pb", "Pb", "Pb", "Pb", "Pb", "Pb", "Pb", "Pb", "Pb", "Pb", "Pb", "Pb", "Pb", "Pb", "Pb", "Pb", "Pb", "Pb", "Pb", "Pb", "Pb"], "positions_angstrom": [[-10.632, -2.856, 5.5], [-3.346, 2.138, 5.5], [-3.346, -2.856, 5.5], [-14.273, -4.635, 5.5], [-6.988, 0.359, 5.5], [-6.988, -4.635, 5.5], [-4.463, -5.456, 6.363], [-11.749, -5.456, 6.363], [-4.463, -0.462, 6.363], [-8.106, -2.035, 6.362], [-8.106, -7.03, 6.362], [-8.106, 2.958, 6.362], [-6.268, -6.311, 5.989], [-6.268, 3.677, 5.989], [-6.268, -1.317, 5.989], [-9.911, -1.181, 5.989], [-9.911, -6.175, 5.989], [-2.626, -1.181, 5.989], [-7.427, -3.745, 7.144], [-7.427, -8.739, 7.144], [-7.427, 1.249, 7.144], [-11.07, -3.746, 7.144], [-3.784, 1.248, 7.144], [-3.784, -3.746, 7.144], [-9.254, -4.608, 7.074], [-1.968, 0.386, 7.074], [-9.254, 0.386, 7.074], [-12.897, -2.884, 7.074], [-5.611, 2.11, 7.074], [-5.611, -2.884, 7.074], [-10.301, -2.076, 7.968], [-10.301, -7.07, 7.968], [-3.015, -2.076, 7.968], [-6.658, -5.416, 7.967], [-13.944, -5.416, 7.967], [-6.658, -0.422, 7.967], [-7.798, -2.879, 8.883], [-7.798, -7.873, 8.883], [-7.798, 2.115, 8.883], [-11.441, -4.612, 8.883], [-4.155, 0.382, 8.883], [-4.155, -4.612, 8.883], [-8.856, -0.379, 9.702], [-8.856, -5.373, 9.702], [-1.57, -0.379, 9.702], [-5.213, -7.112, 9.702], [-5.213, 2.876, 9.702], [-5.213, -2.118, 9.702], [-7.048, -6.242, 9.756], [-7.048, 3.746, 9.756], [-7.048, -1.248, 9.756], [-10.691, -1.248, 9.756], [-10.691, -6.242, 9.756], [-3.406, -1.248, 9.756], [-8.194, -3.751, 10.652], [-8.192, -8.744, 10.648], [-8.196, 1.248, 10.656], [-11.839, -3.741, 10.654], [-4.556, 1.244, 10.654], [-4.551, -3.744, 10.658], [-13.665, -4.623, 10.694], [-6.385, 0.375, 10.688], [-6.378, -4.618, 10.691], [-10.024, -2.871, 10.689], [-10.026, -7.873, 10.677], [-2.739, -2.871, 10.691], [-11.078, -0.376, 11.551], [-11.081, -5.364, 11.538], [-3.804, -0.384, 11.551], [-7.44, -2.124, 11.539], [-7.437, -7.111, 11.527], [-7.445, 2.877, 11.552], [-12.276, -2.866, 12.416], [-5.019, 2.157, 12.391], [-4.994, -2.867, 12.418], [-8.663, -4.607, 12.415], [-1.371, 0.369, 12.402], [-8.656, 0.355, 12.406], [-6.06, -5.365, 13.338], [-13.342, -5.368, 13.328], [-6.072, -0.377, 13.362], [-9.722, -2.149, 13.324], [-9.703, -7.113, 13.215], [-2.428, -2.132, 13.366], [-11.53, -1.239, 13.337], [-11.531, -6.225, 13.323], [-4.265, -1.265, 13.346], [-7.909, -1.274, 13.305], [-7.902, -6.229, 13.295], [-7.907, 3.758, 13.338], [-12.718, -3.759, 14.237], [-5.383, 1.275, 14.174], [-5.403, -3.72, 14.235], [-9.1, -3.759, 14.273], [-9.099, -8.671, 14.21], [-9.021, 1.221, 14.212], [-10.9, -4.6, 14.317], [-3.581, 0.376, 14.215], [-3.587, -4.599, 14.293], [-7.245, -7.908, 14.129], [-7.209, 2.126, 14.257], [-7.264, -2.944, 14.194], [-8.317, -0.394, 15.005], [-8.37, -5.379, 15.005], [-1.048, -0.259, 15.008], [-11.986, -2.176, 15.011], [-4.399, 2.732, 14.993], [-4.831, -2.092, 15.06], [-13.562, -6.133, 16.782], [-16.705, -7.528, 16.444], [-17.478, -10.511, 17.189], [-11.508, -3.402, 17.539], [-17.586, -4.296, 17.14], [-19.476, -7.138, 18.064], [-20.476, -9.91, 16.464], [-14.621, -2.904, 16.946], [-13.413, -9.5, 16.541], [-22.584, -7.692, 16.972], [-17.376, -1.093, 17.145], [-12.002, -4.056, 20.612], [-15.274, -4.529, 20.668], [-16.653, -7.663, 20.489], [-17.894, -10.884, 20.306], [-17.343, -1.658, 20.336], [-18.542, -4.767, 20.244], [-20.034, -8.432, 20.8], [-14.051, -1.506, 19.799], [-20.725, -2.157, 19.782], [-21.822, -5.376, 20.48], [-23.175, -8.547, 20.013], [-10.607, -2.97, 23.513], [-13.918, -3.424, 23.513], [-15.243, -6.602, 23.513], [-16.568, -9.78, 23.513], [-15.906, -0.7, 23.513], [-17.23, -3.878, 23.513], [-18.555, -7.056, 23.513], [-19.879, -10.234, 23.513], [-19.217, -1.154, 23.513], [-20.542, -4.332, 23.513], [-21.866, -7.51, 23.513], [-13.698, -5.392, 26.374], [-17.009, -5.846, 26.374], [-18.334, -9.024, 26.374], [-12.373, -2.214, 26.374], [-18.996, -3.122, 26.374], [-20.321, -6.3, 26.374], [-21.646, -9.478, 26.374], [-15.685, -2.668, 26.374], [-15.022, -8.57, 26.374], [-23.633, -6.754, 26.374], [-17.672, 0.056, 26.374]]}, "structure_relaxed_by_DFT": {"cell_angstrom": [[-7.286, 4.994, 0.0], [-7.286, -9.988, 0.0], [0.0, 0.0, 31.874]], "elements": ["V", "V", "V", "V", "V", "V", "V", "V", "V", "V", "V", "V", "C", "C", "C", "C", "C", "C", "C", "C", "C", "C", "C", "C", "V", "V", "V", "V", "V", "V", "V", "V", "V", "V", "V", "V", "V", "V", "V", "V", "V", "V", "V", "V", "V", "V", "V", "V", "C", "C", "C", "C", "C", "C", "C", "C", "C", "C", "C", "C", "V", "V", "V", "V", "V", "V", "V", "V", "V", "V", "V", "V", "V", "V", "V", "V", "V", "V", "V", "V", "V", "V", "V", "V", "C", "C", "C", "C", "C", "C", "C", "C", "C", "C", "C", "C", "V", "V", "V", "V", "V", "V", "V", "V", "V", "V", "V", "V", "Pb", "Pb", "Pb", "Pb", "Pb", "Pb", "Pb", "Pb", "Pb", "Pb", "Pb", "Pb", "Pb", "Pb", "Pb", "Pb", "Pb", "Pb", "Pb", "Pb", "Pb", "Pb", "Pb", "Pb", "Pb", "Pb", "Pb", "Pb", "Pb", "Pb", "Pb", "Pb", "Pb", "Pb", "Pb", "Pb", "Pb", "Pb", "Pb", "Pb", "Pb", "Pb", "Pb", "Pb"], "positions_angstrom": [[-10.632, -2.856, 5.5], [-3.346, 2.138, 5.5], [-3.346, -2.856, 5.5], [-14.273, -4.635, 5.5], [-6.988, 0.359, 5.5], [-6.988, -4.635, 5.5], [-4.463, -5.456, 6.363], [-11.749, -5.456, 6.363], [-4.463, -0.462, 6.363], [-8.106, -2.035, 6.362], [-8.106, -7.03, 6.362], [-8.106, 2.958, 6.362], [-6.268, -6.311, 5.989], [-6.268, 3.677, 5.989], [-6.268, -1.317, 5.989], [-9.911, -1.181, 5.989], [-9.911, -6.175, 5.989], [-2.626, -1.181, 5.989], [-7.427, -3.745, 7.144], [-7.427, -8.739, 7.144], [-7.427, 1.249, 7.144], [-11.07, -3.746, 7.144], [-3.784, 1.248, 7.144], [-3.784, -3.746, 7.144], [-9.254, -4.608, 7.074], [-1.968, 0.386, 7.074], [-9.254, 0.386, 7.074], [-12.897, -2.884, 7.074], [-5.611, 2.11, 7.074], [-5.611, -2.884, 7.074], [-10.301, -2.076, 7.968], [-10.301, -7.07, 7.968], [-3.015, -2.076, 7.968], [-6.658, -5.416, 7.967], [-13.944, -5.416, 7.967], [-6.658, -0.422, 7.967], [-7.798, -2.879, 8.883], [-7.798, -7.873, 8.883], [-7.798, 2.115, 8.883], [-11.441, -4.612, 8.883], [-4.155, 0.382, 8.883], [-4.155, -4.612, 8.883], [-8.856, -0.379, 9.702], [-8.856, -5.373, 9.702], [-1.57, -0.379, 9.702], [-5.213, -7.112, 9.702], [-5.213, 2.876, 9.702], [-5.213, -2.118, 9.702], [-7.048, -6.242, 9.756], [-7.048, 3.746, 9.756], [-7.048, -1.248, 9.756], [-10.691, -1.248, 9.756], [-10.691, -6.242, 9.756], [-3.406, -1.248, 9.756], [-8.187, -3.756, 10.647], [-8.185, -8.75, 10.648], [-8.184, 1.247, 10.656], [-11.832, -3.735, 10.652], [-4.548, 1.25, 10.648], [-4.539, -3.739, 10.654], [-13.654, -4.627, 10.712], [-6.373, 0.374, 10.702], [-6.367, -4.62, 10.704], [-10.014, -2.87, 10.696], [-10.015, -7.872, 10.676], [-2.725, -2.87, 10.703], [-11.064, -0.371, 11.543], [-11.071, -5.359, 11.536], [-3.789, -0.381, 11.536], [-7.43, -2.132, 11.531], [-7.42, -7.119, 11.514], [-7.431, 2.878, 11.556], [-12.274, -2.86, 12.414], [-5.017, 2.182, 12.369], [-5.002, -2.852, 12.404], [-8.662, -4.618, 12.402], [-1.37, 0.354, 12.395], [-8.649, 0.346, 12.398], [-6.05, -5.342, 13.3], [-13.343, -5.348, 13.334], [-6.066, -0.348, 13.292], [-9.721, -2.176, 13.283], [-9.697, -7.11, 13.172], [-2.427, -2.149, 13.336], [-11.533, -1.237, 13.315], [-11.535, -6.219, 13.31], [-4.274, -1.256, 13.324], [-7.913, -1.278, 13.292], [-7.895, -6.236, 13.262], [-7.919, 3.756, 13.342], [-12.692, -3.748, 14.253], [-5.357, 1.278, 14.154], [-5.376, -3.704, 14.222], [-9.081, -3.772, 14.258], [-9.098, -8.647, 14.201], [-8.998, 1.211, 14.198], [-10.888, -4.595, 14.269], [-3.573, 0.385, 14.161], [-3.569, -4.605, 14.242], [-7.238, -7.917, 14.083], [-7.206, 2.125, 14.221], [-7.256, -2.952, 14.131], [-8.325, -0.408, 14.993], [-8.339, -5.404, 14.98], [-1.098, -0.251, 14.998], [-11.973, -2.153, 15.004], [-4.395, 2.742, 14.98], [-4.771, -2.095, 15.056], [-13.556, -6.037, 16.596], [-16.7, -7.501, 16.416], [-17.482, -10.468, 17.134], [-11.606, -3.316, 17.563], [-17.645, -4.262, 17.047], [-19.548, -7.174, 17.954], [-20.477, -9.905, 16.393], [-14.679, -2.843, 16.866], [-13.435, -9.51, 16.491], [-22.707, -7.77, 16.845], [-17.41, -1.01, 17.086], [-12.049, -4.165, 20.529], [-15.338, -4.672, 20.534], [-16.686, -7.729, 20.335], [-17.956, -11.005, 20.228], [-17.376, -1.765, 20.247], [-18.618, -4.817, 20.101], [-20.027, -8.473, 20.684], [-14.141, -1.6, 19.796], [-20.785, -2.236, 19.552], [-21.91, -5.406, 20.437], [-23.169, -8.613, 19.904], [-10.584, -2.964, 23.356], [-13.896, -3.418, 23.356], [-15.221, -6.596, 23.356], [-16.546, -9.774, 23.356], [-15.883, -0.694, 23.356], [-17.208, -3.872, 23.356], [-18.532, -7.05, 23.356], [-19.857, -10.228, 23.356], [-19.195, -1.148, 23.356], [-20.519, -4.326, 23.356], [-21.844, -7.504, 23.356], [-13.675, -5.385, 26.216], [-16.987, -5.839, 26.216], [-18.312, -9.017, 26.216], [-12.351, -2.207, 26.216], [-18.974, -3.115, 26.216], [-20.299, -6.293, 26.216], [-21.623, -9.471, 26.216], [-15.662, -2.661, 26.216], [-15.0, -8.563, 26.216], [-23.61, -6.747, 26.216], [-17.649, 0.063, 26.216]]}, "work_of_adhesion_is_capped": "The calculated work to part is larger than the metal's own work of cohesion, so the work of adhesion is the latter. The work to part is the interface's, and a margin of under about 0.1 J/m² doesn't settle which would break first.", "notes_on_the_results": {"known_limit": "The work to part is the strained film's, while the metal's surface energy is the unstrained one. The contact angle, the cap on the work of adhesion and any interface energy therefore mix the two, and may be biased where the strain changes the film's area by over 5%, as it does in this cell. The size of that bias wasn't calculated. ", "warnings": ["The first layer's atoms have moved sideways against one another by 0.6 Å in rms, so that layer has turned or rearranged under the rest of the film, and the results are for that structure. In PET-MAD this placing takes 1.79 J/m² to part, against a median of 1.76 for all 16.", "In every placing that PET-MAD tried, some atom left its layer, so this interface is not abrupt."]}, "run_times": ["search of a film's placings with PET-MAD (152 atoms): 126 s on 16 vCPUs (AMD EPYC).", "r²SCAN+rVV10 relaxation of a slab, 6 runs (44 to 152 atoms): 105 to 645 s each on 16 vCPUs (AMD EPYC, Intel Xeon)."]}